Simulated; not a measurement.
{"formula": "RuP4", "space_group": "P-1", "property": "point defect", "of": {"defect": "S on P's site", "site": ["P", "2i", 0.273, 0.4272, 0.4508]}, "method": {"name": "HSE06 supercell at one k-point, with the atoms held where r²SCAN left them after a search in PBEsol, and corrected for its size", "program": "VASP 6.6.1, with our DFT code for the band gap and the permittivities, and pydefect 0.10.1 for the correction"}, "notes": ["Only the nearest neighbours are listed, so longer bonds may be left out.", "The remaining notes are on the crystal's structure and ground state.", "The gap in r²SCAN is typically 20 to 30% too narrow, by our tests."], "caution": "Some of these results are doubtful; see the notes after them.", "values": {"host_band_gap_eV": 1.93, "stable_charges": [1, 0], "further_charges_may_be_stable": true, "transition_levels": [{"charges": "+1/0", "above_valence_band_eV": null, "below_conduction_band_eV": null}]}, "structure": {"cell": {"a": 4.732, "b": 7.17, "c": 7.548, "alpha": 111.1, "beta": 90.37, "gamma": 100.52}, "sites": [["Ru", "1a", 0, 0, 0], ["Ru", "2i", 0.0587, 0.6265, 0.3291], ["P", "2i", 0.1787, 0.1616, 0.7849], ["P", "2i", 0.2059, 0.7042, 0.8759], ["P", "2i", 0.273, 0.4272, 0.4508], ["P", "2i", 0.3409, 0.914, 0.5625], ["P", "2i", 0.3912, 0.1691, 0.2316], ["P", "2i", 0.4016, 0.6317, 0.0993]], "relaxed_in": "r²SCAN", "starting_structure": "a measured one from the Crystallography Open Database"}, "ground_state": {"method": "r²SCAN", "program": "our DFT code", "energy_above_hull_meV_per_atom": 0, "magnetic_order": "none"}, "notes_on_the_results": {"notes": ["Charges from +1 to −1 were calculated, in a supercell of 75 atoms whose images lie 10.2 Å apart. There, at one mean-value k-point, away from Γ, VASP relaxed twelve defect structures with PBEsol, and then, with r²SCAN, the best at each charge that the defect held. A relaxation stops, often at its first step in the second functional, once it is predicted to gain under 4 meV more in the first or 8 meV in the second, and that gain is counted. One that runs out of steps may have up to 50 meV left. The size correction (after Kumagai and Oba) uses a static permittivity of 17.8 to 19.6 by axis. Of three sites it is on the one that is lowest at a charge of +1, by 0.06 and 0.12 eV in PBEsol. Its other charges were started only there, and on another site its levels may differ. Of the six sites that P has, only three were calculated.", "VASP then ran HSE06 on three of the defect's structures and on the perfect cell, with the atoms held. Those are the states that were stable in r²SCAN or might become so, and the hybrid hasn't tested any other charge. The valence-band top is the perfect cell's highest level, moved by r²SCAN's step from its k-point to the true top, and the gap of 1.9 eV is HSE06's by our DFT code.", "A carrier is widely spread in the hybrid. In so small a cell its exchange with itself and the size correction then make its level too deep, so that isn't settled.", "As the Fermi level rises through the gap, the defect's charge goes from +1 to 0. (+1/0) isn't settled, and came out 1.78 eV above the valence-band top and 0.14 eV below the conduction-band bottom. No negative state was found to be stable in the gap (though the crossing (0/−1) lies only 0.11 eV inside the conduction band).", "Counting from the valence-band top, the study from r²SCAN's energies, in the same gap, has (+1/0) shallow, about 0.019 eV from the conduction-band bottom by a hydrogen-like model.", "At a charge of +1, it has 2 P at 2.15 to 2.23 Å and 2 Ru at 2.33 to 2.42 Å, where P had 2 P at 2.16 to 2.20 Å and 2 Ru at 2.32 to 2.38 Å. At a charge of 0, with one unpaired electron and 51% of the atoms' spin on one Ru, it has 2 P at 2.14 to 2.22 Å and 2 Ru at 2.35 to 2.51 Å, where P had 2 P at 2.16 to 2.20 Å and 2 Ru at 2.32 to 2.38 Å.", "At a charge of 0 a carrier has a wide orbital, which in so small a cell gains up to 0.11 eV too much by exchange with itself, so it may be bound that much less.", "At a charge of −1 the extra electrons spread widely from each of the search's usual starting structures that settled in PBEsol, whose conduction band lies too low. A DX centre isn't ruled out."], "on_the_method": {"known_error": "Twenty donors' levels were 0.13 eV from measured ones on average, but the eight deeper than 0.1 eV were 0.3 off and the worst 1.2."}}, "run_times": {"this_property": ["Our DFT code, r²SCAN single point (15 atoms, 45 k-points): 9 s on 4 vCPUs (AMD EPYC).", "Our DFT code, HSE06 single point with band energies (15 atoms, 72 k-points, bands at 8 k-points): 4.9 min on 16 vCPUs (AMD EPYC).", "Our DFT code, r²SCAN single point with band energies (15 atoms, 96 k-points, bands at 4 k-points): 10 s on 16 vCPUs (Intel Xeon).", "Our DFT code, r²SCAN DFPT Γ-point phonons, permittivity and Born charges with their ground state (15 atoms, 72 k-points, 240-point k-mesh for the density and further k-points of its own for the field's response): 2.2 min on 16 vCPUs (AMD EPYC).", "pydefect, finite-size charge corrections, 14 runs: 1 to 3 s each on 4 vCPUs (AMD EPYC), summing to 34 s.", "Its runs, timed or not, include those on the perfect crystal, and the semilocal search for the defect's structures."]}}